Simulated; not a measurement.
{"formula": "WNi5Cu2", "space_group": "I4/mmm", "property": "electric field gradients and quadrupole couplings", "method": {"name": "r²SCAN", "program": "our DFT code", "known_error": "In our tests on 74 crystals, 83 quadrupole couplings of various elements lay typically 10% from the measured ones, and within 25% four times in five, though small ones can be far off."}, "notes": ["The gradients are for atoms at rest. Vzz is the tensor's principal value of largest size. A coupling is the size of eQVzz/h, for the isotope's tabulated quadrupole moment Q (Stone, IAEA, INDC(NDS)-0833, 2021). A site's number counts its element's sites in the structure's order.", "Spin–orbit coupling is left out, which can move the gradients at and beside W. In our tests it moved some heavy elements' by next to nothing, and Bi's in Bi₂Se₃ by over half.", "We haven't compared a gradient at W with measurement, so the known error doesn't cover it."], "caution": "Some of these results are doubtful; see the notes after them.", "structure": {"cell": {"a": 3.595, "c": 13.966}, "sites": [["W", "2a", 0, 0, 0], ["Ni", "2b", 0, 0, 0.5], ["Ni", "8g", 0, 0.5, 0.1242], ["Cu", "4e", 0, 0, 0.2528]], "relaxed_in": "r²SCAN", "starting_structure": "a calculated one from the Alexandria database"}, "values": {"sites": {"W": {"Vzz_1e21_V_per_m2": -2.37, "asymmetry": 0.0}, "Ni1": {"Vzz_1e21_V_per_m2": -4.48, "asymmetry": 0.0, "isotope": "61Ni", "quadrupole_coupling_size_MHz": 17.5, "highest_NQR_line_MHz": 8.76}, "Ni2": {"Vzz_1e21_V_per_m2": -2.58, "asymmetry": 0.12, "isotope": "61Ni", "quadrupole_coupling_size_MHz": 10.1, "highest_NQR_line_MHz": 5.06}, "Cu": {"Vzz_1e21_V_per_m2": -0.02}}}, "ground_state": {"method": "r²SCAN", "program": "our DFT code", "energy_above_hull_meV_per_atom": 29, "magnetic_order": "none"}, "notes_on_the_results": {"notes": ["By Löwdin's projections, Cu's d orbitals hold 9.77 electrons, and dxy + dx²−y² − (dxz + dyz)/2 − dz² is +0.01, with z along the axis of Vzz. These counts move charge from anions to cations, so they compare only between sites with like neighbours, and to about 0.03 electron. A positive imbalance makes Vzz more positive, but uneven p orbitals, which aren't counted, often outweigh it.", "The gradient at Ni1 and Ni2 is less sure than the known error says. In our repeats of gradients over 0.3 × 10²¹ V/m² that passed our other checks, our DFT code's and VASP's sizes differed by over a quarter at 17 of 48 sites of Ni and 12 of 44 of Ir, against 4% of all others.", "At W, Ni1 and Ni2, a coarser mesh of k-points may change the gradient by up to a quarter, or by 0.04 × 10²¹ V/m² where it is small.", "At Cu the asymmetry comes out as 0.00, with Vzz along c, and 63Cu's coupling and highest NQR line as 0.082 and 0.041 MHz. Only Vzz is given as a value, and it shows only that the gradient is near zero, since in a metal so small a one may be mostly the k-mesh's noise."]}, "run_times": {"this_property": ["Our DFT code, r²SCAN single point with electric field gradients (8 atoms, 4,096 k-points): 21 s on 16 vCPUs (AMD EPYC).", "Our DFT code, r²SCAN single point with electric field gradients (8 atoms, 1,944 k-points): 30 s on 4 vCPUs (AMD EPYC).", "Our DFT code, r²SCAN single point (8 atoms, 1,125 k-points): 34 s on 4 vCPUs (AMD EPYC).", "Together these used 9.9 vCPU-minutes."]}}